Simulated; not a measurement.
{"formula": "GeSi7O16", "space_group": "P3_121", "property": "lattice thermal conductivity", "of": {"temperature_K": 300}, "method": {"name": "the phonons' Boltzmann equation with three-phonon, four-phonon and isotope scattering, and wave-like tunnelling between branches, on forces from r²SCAN", "program": "The DFT code, phono3py 4.13 and FourPhonon 1.3, with our own scripts for the force constants", "known_error": "In our test of r²SCAN near 300 K on 44 crystals that are bonded in three dimensions, it lay typically 13% above single crystals' measured values and 50% above polycrystals', and one in ten was off by a factor of 2."}, "notes": ["The conductivity is the ordered model's. Scattering by disorder is left out, so the disordered alloy's may be several times lower, above all where it mixes unlike masses.", "The conductivity is a mean over directions, for the perfect lattice as it is at 0 K, whether or not that survives to this temperature.", "The force constants were fitted to the forces in 48 randomly displaced supercells, with Born charges found by perturbation theory with r²SCAN.", "The strongest bonds set the cubic forces' share, which says little of a loosely held atom.", "The carriers' medians are weighted by the heat that each mode carries, and that of the free path needn't be the product of the other two. These medians follow whichever modes still carry the heat, so more scattering can raise them.", "Branches are counted from the lowest at each wavevector.", "The phonons' mesh has 75 wavevectors, and a listed mode's share of the heat is that of all its equivalent wavevectors together. The modes nearest Γ also stand for the longer waves that the mesh misses, so their shares, and those of the lowest frequencies, depend on the mesh. The four-phonon rates are sampled at random, so the lifetime and share of a mode that is scattered mostly that way can be far off.", "Tunnelling between branches is in the conductivity, and is left out of the shares of the heat and of the medians. Tunnelling isn't calculated again for any figure in grains, with one isotope or without four-phonon scattering.", "The grains' walls are taken to scatter every phonon.", "This cell is nearly made up of copies of a smaller one, whose branches it folds together, so tunnelling's share isn't settled. In our test, on structures that a learned potential relaxed and with its forces, practically pure MgO, Si and AlN in cells of 16 to 64 atoms got 11 to 25% less conductivity than in their own cells, and up to 22% of it counted as tunnelling, against under 1%.", "Wavevectors q are in the reciprocal axes of the conventional cell.", "The remaining notes are on the crystal's structure and ground state.", "The gap in r²SCAN is typically 20 to 30% too narrow, by our tests."], "values": {"conductivity_W_per_m_K": 3.6, "conductivity_by_axis_W_per_m_K": {"a": 2.8, "b": 2.8, "c": 5.2}, "isotopically_pure_conductivity_W_per_m_K": 3.6, "conductivity_in_100_nm_grains_W_per_m_K": 2.9, "lattice_thermal_diffusivity_mm2_per_s": 1.8, "isochoric_heat_capacity_MJ_per_m3_K": 1.97, "heat_carriers": {"median_free_path_nm": 16, "median_speed_km_per_s": 3.1, "median_lifetime_ps": 7.1, "percent_of_heat_capacity_that_carries_half_the_heat": 0.59}, "frequency_below_which_heat_is_carried_cm-1": {"50%": 57, "90%": 194}, "percent_of_heat_by_frequency_cm-1": {"0 to 50": 41, "50 to 100": 33, "100 to 150": 10, "150 to 200": 6, "200 to 250": 3, "250 to 300": 2, "over 300": 5}, "percent_of_heat_by_branch": {"1": 16, "2": 26, "3": 14, "4": 2, "5": 1, "6": 2, "7 to 216": 39}, "modes_that_carry_the_most_heat": [{"branch": 2, "at": "q = (1/5, 0, 0)", "equivalent_wavevectors": 6, "frequency_cm-1": 33, "speed_km_per_s": 5.1, "lifetime_ps": 24, "percent_of_heat": 13.1}, {"branch": 3, "at": "q = (1/5, 0, 0)", "equivalent_wavevectors": 6, "frequency_cm-1": 42, "speed_km_per_s": 5.6, "lifetime_ps": 18, "percent_of_heat": 12.4}, {"branch": 1, "at": "q = (1/5, 0, 0)", "equivalent_wavevectors": 6, "frequency_cm-1": 27, "speed_km_per_s": 3.1, "lifetime_ps": 27, "percent_of_heat": 5.7}, {"branch": 2, "at": "q = (0, 0, 1/3)", "equivalent_wavevectors": 2, "frequency_cm-1": 51, "speed_km_per_s": 5.5, "lifetime_ps": 14, "percent_of_heat": 4.8}, {"branch": 1, "at": "q = (1/5, 0, 1/3)", "equivalent_wavevectors": 6, "frequency_cm-1": 43, "speed_km_per_s": 4.3, "lifetime_ps": 8.1, "percent_of_heat": 3.6}, {"branch": 2, "at": "q = (1/5, 0, 1/3)", "equivalent_wavevectors": 6, "frequency_cm-1": 53, "speed_km_per_s": 4.2, "lifetime_ps": 7.3, "percent_of_heat": 3.2}, {"branch": 2, "at": "q = (0, 1/5, 1/3)", "equivalent_wavevectors": 6, "frequency_cm-1": 57, "speed_km_per_s": 4.0, "lifetime_ps": 7.6, "percent_of_heat": 3.0}, {"branch": 1, "at": "q = (0, 1/5, 1/3)", "equivalent_wavevectors": 6, "frequency_cm-1": 44, "speed_km_per_s": 3.2, "lifetime_ps": 9.6, "percent_of_heat": 2.4}], "heat_capacity_weighted_anharmonic_linewidth_percent_of_frequency": 1.7, "cubic_forces_at_classical_thermal_displacements_percent_of_harmonic": 13, "four_phonon_percent_of_heat_carrying_phonons_scattering": 36, "tunnelling_percent_of_conductivity": null}, "structure": {"cell": {"a": 9.863, "c": 10.869}, "sites": [["Ge", "3a", 0.2342, 0, "1/3"], ["Si", "3a", 0.7353, 0, "1/3"], ["Si", "3b", 0.236, 0, "5/6"], ["Si", "3b", 0.7286, 0, "5/6"], ["Si", "6c", 0.2319, 0.5015, 0.3364], ["Si", "6c", 0.2345, 0.501, 0.8372], ["O", "6c", 0.0569, 0.8515, 0.28], ["O", "6c", 0.0657, 0.3689, 0.7857], ["O", "6c", 0.0721, 0.3667, 0.2747], ["O", "6c", 0.0735, 0.8663, 0.7739], ["O", "6c", 0.1336, 0.7057, 0.6092], ["O", "6c", 0.1417, 0.7081, 0.1136], ["O", "6c", 0.2057, 0.6379, 0.3937], ["O", "6c", 0.2106, 0.6373, 0.8961]], "relaxed_in": "r²SCAN", "starting_structure": "an ordered model of a disordered alloy, made by putting other elements into a structure from the Materials Project or the Crystallography Open Database and relaxing it with the learned potential PET-OMat"}, "ground_state": {"method": "r²SCAN", "program": "dft", "energy_above_hull_meV_per_atom": 13, "magnetic_order": "none"}, "notes_on_the_results": {"notes": ["The conductivity would be 55% higher without four-phonon scattering, and unchanged in the relaxation-time approximation.", "Our own correction for the longest sound waves, which phono3py's mesh samples poorly, gives 13% of the conductivity.", "A separate calculation of its harmonic spectrum, by frozen waves, found no imaginary mode at its own wavevectors."]}, "run_times": {"this_property": ["Drawing of randomly displaced supercells: 11 s on 4 vCPUs (AMD EPYC).", "r²SCAN single point, 52 runs: from 18 s (216 atoms, 2 k-points) to 1.8 min (360 atoms, 4 k-points) on 16 vCPUs (AMD EPYC), summing to 34 min.", "r²SCAN DFPT permittivity and Born charges with their ground state (72 atoms, 18 k-points, 18-point k-mesh for the density and further k-points of its own for the field's response): 70 s on 16 vCPUs (AMD EPYC).", "phono3py and FourPhonon, phonon Boltzmann transport with three-phonon scattering and randomly sampled four-phonon processes, after a fit of force constants to given forces (72 atoms, 75 three-phonon q-points): 26 min on 16 vCPUs (Intel Xeon).", "Together these used 16 vCPU-hours."]}}